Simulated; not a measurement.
{"formula": "Pb2ZrTiO6", "space_group": "P4mm", "property": "vacancy", "of": {"defect": "O vacancy", "site": ["O", "4d", 0.2584, 0.2584, 0.3537], "charge": 0}, "method": {"name": "r²SCAN supercell, relaxed in a fixed cell", "program": "dft", "known_error": "In 25 pure metals the vacancy's energy was 0.3 eV from the measured one on average and up to 1.1 eV off, and O's in twelve oxides 0.8 eV and up to 1.9; no alloy or metallic compound was checked, and of magnetic compounds only two oxides, whose O vacancies were 0.3 and 0.9 eV too high."}, "notes": ["It is in a supercell of 80 atoms that repeats every 11.3 Å.", "In the compound the chemical potential of O is at most its element's, and wherever it is lower, the vacancy costs less by as much.", "Only the neutral defect was calculated, though in a crystal with a gap a charged one may cost less.", "An element's sites are numbered in the order in which the structure lists them.", "The values leave out spin–orbit coupling.", "The remaining notes are on the crystal's structure and ground state.", "The gap in r²SCAN is typically 20 to 30% too narrow, by our tests.", "With spin–orbit coupling a gap in r²SCAN is usually too narrow, so it needn't be nearer the real one than the gap without."], "structure": {"cell": {"a": 5.646, "c": 4.324}, "sites": [["Pb", "2c", 0.5, 0, 0], ["Zr", "1a", 0, 0, 0.4384], ["Ti", "1b", 0.5, 0.5, 0.4486], ["O", "1a", 0, 0, 0.8948], ["O", "1b", 0.5, 0.5, 0.8516], ["O", "4d", 0.2584, 0.2584, 0.3537]], "relaxed_in": "r²SCAN", "starting_structure": "a calculated one from the Materials Project"}, "values": {"formation_energy_with_its_atom_put_in_its_element_eV": 5.35, "the_same_with_no_atom_moved_eV": 5.65, "element_as": "O₂ molecules", "change_of_net_moment_muB": 0.0}, "ground_state": {"method": "r²SCAN", "program": "dft", "energy_above_hull_meV_per_atom": 21, "magnetic_order": "none"}, "notes_on_the_results": {"notes": ["Of the sites that DFT relaxed, the cheapest is O3.", "Relaxing moves the nearest atoms: 1 Ti by 0.10 Å outwards; 1 Zr by 0.11 Å outwards. The only distance that shortens by 0.4 Å or more, to under 3.6 Å, is Pb–Pb, from 3.99 to 3.50 Å.", "The crystal's gap in r²SCAN is 2.80 eV, and the vacancy leaves 2.0 electrons in it, about 1.5 eV above the valence band.", "A learned potential (PET-OMat) gave DFT its first guesses, and found no other low minimum by pushing the atoms around this vacancy. Also relaxed: O2 from the undistorted crystal, 0.16 eV higher (its largest move is Ti's 0.15 Å and its highest filled level lies about 2.0 eV above the valence band); O2 from its first guess, 0.26 eV higher (its largest move is Ti's 0.73 Å, its shortest new contact is O–Ti at 1.84 Å and its highest filled level lies about 2.9 eV above the valence band); O1, 0.40 eV higher (its largest move is Zr's 0.27 Å and its highest filled level lies about 1.9 eV above the valence band)."]}, "run_times": {"this_property": ["The learned potential PET-OMat, relaxations of a supercell with a vacancy (79 atoms, 3 defect positions): 72 s on 16 vCPUs (AMD EPYC).", "r²SCAN relaxation in a fixed cell, 3 runs (79 atoms, 2×2×2 k-mesh): from 62 s (5 steps) to 4.0 min (10 steps) on 4 vCPUs, summing to 7.4 min.", "r²SCAN relaxation in a fixed cell, 2 runs (2×2×2 k-mesh, 5 steps): 4 s (80 atoms) and 5 s (79 atoms, spin-polarised) on one H100 GPU.", "r²SCAN relaxation in a fixed cell (79 atoms, 2×2×2 k-mesh, 7 steps): 29 s on 16 vCPUs (AMD EPYC).", "r²SCAN single point, 10 runs: from 7 s (10 atoms, 64 k-points) to 8.2 min (79 atoms, 2×2×2 k-mesh, spin-polarised) on 4 vCPUs, summing to 20 min.", "r²SCAN single point, 3 runs (79 atoms): from 3 s (2×2×2 k-mesh) to 4 s (2×2×2 k-mesh, spin-polarised) on one H100 GPU, summing to 11 s.", "r²SCAN single point (79 atoms, 2×2×2 k-mesh, spin-polarised): 74 s on 16 vCPUs (Intel Xeon).", "Together these used 2.6 vCPU-hours and 20 s of an H100.", "Its runs, timed or not, include those on the perfect crystal, but not any shared ones behind its element's energy."]}}